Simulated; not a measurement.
{"formula": "Y2RhIrGa4", "space_group": "Amm2", "property": "orbital make-up of the electronic states", "method": {"name": "r²SCAN, with Löwdin's projections of the states", "program": "our DFT code", "known_error": "In our tests on 61 crystals, our DFT code and VASP agreed within 0.05 eV on a centre and 1 point on a share nine times in ten, but another choice of orbitals often changes a share by 10 to 60% of itself, and typically moves a centre by 0.1 eV, or by 0.3 for an early metal's d and 0.7 for a metal's p."}, "notes": ["Our DFT code projects the states on free atoms' orbitals, made orthogonal by Löwdin's method, and our own script averages over energy, so counts and shares are approximate.", "A shell's centre is the mean energy of the middle 80% of its filled states, over all its element's atoms, and its marks are the means around their 10% and 90% points. Its count includes its share of the bonds, so a formally empty shell has one too.", "Energies are from the Fermi level, and states are counted down to −12 eV, or −17 for Y 4d, Ga 4s and Ga 4p. A shell may have gaps between its marks, so its centre is a mean and needn't be a level. Weight in a distant band can pull a mark far out, and the centre too.", "Densities of states are of both spins, and are converged to about 5%, except beside narrow peaks and in dips. Those at the Fermi level are averaged over about 0.1 eV, so beside a steep edge they take in its tail.", "The rest of the states lies in shells that aren't named, such as most elements' outer s, or in no orbital, as between the atoms. Most metals' empty p shells aren't projected on, so their neighbours' counts and shares take in part of that weight.", "The d shell of Y is wide enough to take in part of the neighbours' states, so its weight in the filled states and at the Fermi level can be too high.", "These states are calculated without spin–orbit coupling, which would split Ir 5d."], "values": {"filled_shells": {"Y 4d": {"electrons_per_atom": 2.0, "centre_eV": -2.65, "lower_mark_eV": -6.9, "upper_mark_eV": -0.3}, "Rh 4d": {"electrons_per_atom": 8.4, "centre_eV": -2.49, "lower_mark_eV": -4.2, "upper_mark_eV": -1.1}, "Ir 5d": {"electrons_per_atom": 8.0, "centre_eV": -2.68, "lower_mark_eV": -4.6, "upper_mark_eV": -1.0}, "Ga 4s": {"electrons_per_atom": 1.1, "centre_eV": -6.78, "lower_mark_eV": -9.0, "upper_mark_eV": -2.5}, "Ga 4p": {"electrons_per_atom": 2.2, "centre_eV": -3.02, "lower_mark_eV": -7.1, "upper_mark_eV": -0.5}}, "states_at_the_fermi_level_per_eV_per_atom": 0.63, "mean_states_per_eV_per_atom_in_ranges_from_the_fermi_level": {"−1.5 to 0 eV": 0.61, "−0.3 to 0 eV": 0.64, "0 to 0.3 eV": 0.55, "0 to 1.5 eV": 0.31}, "shares_at_the_fermi_level_percent": {"Ga 4p": 36, "Y 4d": 32, "Ir 5d": 11, "Rh 4d": 11, "Ga 4s": 4, "the rest": 6}, "states_at_the_fermi_level_per_eV_per_atom_of_its_element": {"Y 4d": 0.8, "Rh 4d": 0.54, "Ir 5d": 0.57, "Ga 4s": 0.046, "Ga 4p": 0.45}}, "structure": {"cell": {"a": 6.697, "b": 4.289, "c": 10.119}, "sites": [["Y", "2a", 0, 0, 0], ["Y", "2b", 0.5, 0, 0.1598], ["Rh", "2a", 0, 0, 0.2838], ["Ir", "2b", 0.5, 0, 0.8739], ["Ga", "4c", 0.1935, 0, 0.7167], ["Ga", "4c", 0.3042, 0, 0.4416]], "relaxed_in": "r²SCAN", "starting_structure": "a calculated one from the Open Quantum Materials Database"}, "ground_state": {"method": "r²SCAN", "program": "our DFT code", "energy_above_hull_meV_per_atom": 24, "magnetic_order": "none"}, "notes_on_the_results": {"notes": ["Within 1.5 eV of the Fermi level the density of states, per eV and atom and averaged over about 0.1 eV, is highest (0.69) at −0.75 eV. Within 1.5 eV of the Fermi level it is lowest (0.15) at +1.25 eV."]}, "run_times": {"this_property": ["Our DFT code, r²SCAN single point with density of states (8 atoms, 486 k-points, 2,890-point k-mesh for the density of states): 58 s on 16 vCPUs (AMD EPYC)."]}}